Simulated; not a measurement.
{"formula": "Cs2TlPCl6", "space_group": "Fm-3m", "property": "relaxed structure and formation energy", "method": {"name": "r²SCAN+rVV10", "program": "our DFT code"}, "notes": ["A learned potential took the relaxation's first steps, and DFT finished it. No distortion of lower symmetry was looked for, except any that an order of spins or orbitals brings, so the crystal may be unstable against one.", "The values with spin–orbit coupling rest on a further run, with no atom moved. All the others leave it out. In our tests on six compounds, our DFT code and VASP differed by 0.01 eV per atom on average in the coupling's effect on the formation energy.", "The hull is built from a list of measured and predicted phases of these elements, in the same method. Most of those were relaxed by a learned potential and then loosely by DFT, which in a few left the potential's cell as it was.", "Without spin–orbit coupling, which lowers free atoms of Tl, Pb, Bi and Po, the cohesive energy is too high.", "The formation energy is relative to bcc Cs, hcp Tl, black P (measured enthalpies usually start from red P or else from white P, which lies higher) and Cl₂ molecules.", "Our list of phases has no other structure of this formula, so none was compared.", "Without spin–orbit coupling, the gap in r²SCAN+rVV10 of a halide of Tl or Pb is typically about 10% too narrow.", "With spin–orbit coupling a gap in r²SCAN+rVV10 is usually too narrow, so it needn't be nearer the real one than the gap without."], "structure": {"cell": {"a": 10.714}, "sites": [["Cs", "8c", 0.25, 0.25, 0.25], ["Tl", "4a", 0, 0, 0], ["P", "4b", 0.5, 0.5, 0.5], ["Cl", "24e", 0.275, 0, 0]], "relaxed_in": "r²SCAN+rVV10", "before_relaxation": {"source": "a calculated one from the Alexandria database", "space_group": "Fm-3m", "cell": {"a": 10.968}, "sites": [["Cs", "8c", 0.25, 0.25, 0.25], ["Tl", "4a", 0, 0, 0], ["P", "4b", 0.5, 0.5, 0.5], ["Cl", "24e", 0.2782, 0, 0]]}}, "values": {"formation_energy_eV_per_atom": -1.494, "energy_above_hull_meV_per_atom": 44, "cohesive_energy_eV_per_atom": 3.03, "band_gap_eV": 1.08, "gap_is_direct": true, "least_direct_gap_eV": 1.08, "density_g_per_cm3": 3.86, "volume_Å3_per_atom": 30.75, "magnetic_order": "none", "formation_energy_with_spin_orbit_eV_per_atom": -1.478, "band_gap_with_spin_orbit_eV": 0.67, "least_direct_gap_with_spin_orbit_eV": 0.67, "dimensions_of_bonding": 3, "is_polar": false, "nearest_neighbours_Å": {"P–Cl": 2.41, "Tl–Cl": 2.95, "Cs–Cl": 3.8}, "neighbours": {"Cs": "12 Cl at 3.80 Å [CsCl₁₂ cuboctahedron]", "Tl": "6 Cl at 2.95 Å [TlCl₆ octahedron]", "P": "6 Cl at 2.41 Å", "Cl": "1 P at 2.41 Å, 1 Tl at 2.95 Å (P–Cl–Tl 180°) and 4 Cs at 3.80 Å"}, "lowest_mixture_of_other_formulas": [{"formula": "Cs3P2Cl9", "space_group": "P-3m1", "share_of_atoms": 0.7, "formation_energy_eV_per_atom": -1.515, "structure_is_by_analogy": true}, {"formula": "TlCl", "space_group": "Pm-3m", "share_of_atoms": 0.2, "formation_energy_eV_per_atom": -1.214, "structure_is_from": "the Materials Project"}, {"formula": "CsCl", "space_group": "Pm-3m", "share_of_atoms": 0.1, "formation_energy_eV_per_atom": -2.341, "structure_is_from": "the Materials Project"}], "energy_above_that_mixture_meV_per_atom": 44}, "notes_on_the_results": {"notes": ["Through its 6 Cl, Tl shares corners with 6 P. Through its 6 Cl, P shares corners with 6 Tl. That count leaves out Cs.", "No moments survive from a start with parallel spins.", "The band gap is direct, at Γ."], "on_the_method": {"known_error": "On compounds with a large volume per atom in our tests, it missed measured formation enthalpies by 0.06 eV per atom and volumes by 1.7% on average. Its competing phases and elements may have used any of our builds. Put on one zero, their energies agreed within 0.13 meV per atom in nine of ten, but about one magnetic run in fifty ended in another state."}}, "run_times": {"relaxation_and_ground_state": ["The learned potential PET-MAD, first guess at the structure, which DFT may not use (10 atoms): 14 s on 4 vCPUs (AMD EPYC).", "Our DFT code, r²SCAN+rVV10 single point, 2 runs (10 atoms, 3×3×3 k-mesh): 4 s and 5 s (spin-polarised) on 4 vCPUs.", "Our DFT code, r²SCAN+rVV10 relaxation (10 atoms, 3×3×3 k-mesh, 5 steps): 5 s on 4 vCPUs (AMD EPYC).", "Our DFT code, r²SCAN+rVV10 relaxation (10 atoms, 5×5×5 k-mesh, 4 steps): 5 s on 16 vCPUs (Intel Xeon).", "Our DFT code, r²SCAN+rVV10 single point with band energies, 2 runs (10 atoms, 3×3×3 k-mesh): 3 s (bands at 2 k-points) and 4 s (bands at 20 k-points) on 4 vCPUs (AMD EPYC).", "Our DFT code, r²SCAN+rVV10+SOC single point with band energies, 2 runs (10 atoms, 3×3×3 k-mesh): 6 s (with a search for the band edges over many further k-points) and 8 s (bands at 6 k-points) on 16 vCPUs (Intel Xeon).", "Together these used 7.4 vCPU-minutes."]}}